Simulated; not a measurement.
{"formula": "SrSi2", "space_group": "P4_332", "property": "relaxed structure and formation energy", "method": {"name": "r²SCAN", "program": "dft", "known_error": "On alloys and other crystals with few anions or none in our tests, it missed measured formation enthalpies by 0.05 eV per atom and volumes by 1.5% on average."}, "notes": ["A learned potential took the relaxation's first steps, and DFT finished it. No distortion of lower symmetry was looked for, except any that an order of spins or orbitals brings, so the crystal may be unstable against one.", "The hull is built from a list of measured and predicted phases of these elements, in the same method. Most of those were relaxed by a learned potential and then loosely by DFT, which in a few left the potential's cell as it was.", "The formation energy is relative to fcc Sr (ferromagnetic in r²SCAN, unlike the real metal; the moments lower it by about 8 meV per atom) and diamond Si."], "caution": "Some of these results are doubtful; see the notes after them.", "structure": {"cell": {"a": 6.544}, "sites": [["Sr", "4a", 0.125, 0.125, 0.125], ["Si", "8c", 0.4218, 0.4218, 0.4218]], "relaxed_in": "r²SCAN", "before_relaxation": {"source": "a measured one from the Crystallography Open Database", "space_group": "P4_332", "cell": {"a": 6.535}, "sites": [["Sr", "4a", 0.125, 0.125, 0.125], ["Si", "8c", 0.423, 0.423, 0.423]]}}, "values": {"formation_energy_eV_per_atom": -0.424, "energy_above_hull_meV_per_atom": 0, "cohesive_energy_eV_per_atom": 4.13, "band_gap_eV": 0.0, "states_at_fermi_level_per_eV_per_atom": 0.11, "unenhanced_sommerfeld_coefficient_mJ_per_K2_per_mol_of_atoms": 0.25, "density_g_per_cm3": 3.41, "volume_Å3_per_atom": 23.36, "magnetic_order": "none", "dimensions_of_bonding": 3, "is_polar": false, "nearest_neighbours_Å": {"Si–Si": 2.39, "Sr–Si": 3.26}, "neighbours": {"Sr": "8 Si (6 at 3.26 and 2 at 3.36 Å) and 6 Sr at 4.01 Å [6 more Si at 3.83 Å]", "Si": "3 Si at 2.39 Å and 4 Sr (3 at 3.26 and 1 at 3.36 Å) [3 more Sr at 3.83 Å]"}, "lowest_mixture_of_other_formulas": [{"formula": "Sr3Si5", "space_group": "P-62m", "share_of_atoms": 0.889, "formation_energy_eV_per_atom": -0.443, "structure_is_by_analogy": true}, {"formula": "Si", "share_of_atoms": 0.111}], "energy_above_that_mixture_meV_per_atom": -31}, "measured": ["Measured at an unlisted temperature: a = 6.535 Å (Evers, Journal of Solid State Chemistry 24, 199, 1978; COD 1536083). The relaxed volume is 0.4% larger. In the measured cell, the relaxed fractional coordinates put every atom within 0.02 Å of its measured place.", "The measured melting point is 1395 K, by differential thermal analysis (Imai et al., 2025).", "The measured thermal conductivity of the lattice is 5.1 W/(m K), with the electrons' share taken off, at room temperature, by a heat-pulse method, on a polycrystal (Kuo et al., Frontiers in Chemistry, 2014).", "Measured: band gap 0.04 eV (polycrystal, electrical transport).", "Measured: band gap 0.04 eV (SrSi2 type, thermal gap from carrier density at 180-300 K, Hall carrier density).", "Measured: band gap 0.04 eV (infrared optical conductivity).", "Measured: density 3.35 g/cm³ (cubic).", "Measured on SrSi2 (I41/amd): formation enthalpy -120.9 kJ/mol, or -0.4177 eV/atom (298 K, Knudsen effusion mass spectrometry and weight loss).", "Measured on SrSi2 (I41/amd): formation enthalpy -120.9 kJ/mol (298 K, Knudsen effusion mass spectrometry and weight loss).", "Measured: volume 23.26 Å³/atom (diffraction).", "Measured: volume 23.04 Å³/atom (diffraction)."], "notes_on_the_results": {"notes": ["The states at the Fermi level are averaged over about 0.1 eV. Its bands overlap so little that this average may be what gives it most of them, so they and the Sommerfeld coefficient are only rough.", "Another structure of this formula, one built by analogy with a form of SrGe₂, in space group P-3m1, lies 6 meV per atom above the crystal.", "The relaxed crystal is itself among the listed phases, one from the Materials Project, and the Materials Project or the COD lists a sample in its space group.", "No moments survive from a start with parallel spins.", "It has no gap, as the valence and conduction bands overlap, by at least 0.05 eV.", "Its bands, in r²SCAN, touch or overlap only slightly, and that functional can close a real gap."]}, "run_times": {"relaxation_and_ground_state": ["r²SCAN single point, 5 runs (12 atoms): from 4 s (54 k-points, light settings) to 11 s (54 k-points, spin-polarised, light settings) on 4 vCPUs (AMD EPYC), summing to 42 s.", "r²SCAN relaxation (12 atoms, 5×5×5 k-mesh, 4 steps): 19 s on 4 vCPUs (Intel Xeon).", "r²SCAN single point with band energies, 3 runs (12 atoms, 256 k-points): from 15 s (bands at 14 k-points) to 19 s (bands at 50 k-points) on 4 vCPUs, summing to 50 s.", "r²SCAN single point with band energies (12 atoms, 256 k-points, bands at 121 k-points): 27 s on 16 vCPUs (Intel Xeon).", "Together these used 15 vCPU-minutes."]}}